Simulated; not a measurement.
{"formula": "GaTe", "space_group": "C2/m", "property": "Seebeck coefficient against doping and temperature", "of": {"carriers": "electrons"}, "method": {"name": "Boltzmann equation at a constant relaxation time, on r²SCAN's bands with spin–orbit coupling and without rVV10", "program": "The DFT code and BoltzTraP2 26.3.1", "known_error": "In our only tests with gaps over 1 eV in r²SCAN, on three oxides and TiCoSb, whose gaps reach 2.2 eV, it fell short of all 14 measured coefficients, typically by a third. Our checks add no k-points between the lines that a note describes, so a value can occasionally be off by several times what they show, above all where many bands cross near an edge, as in a supercell."}, "notes": ["Each mass is that of one parabolic band with as many electrons and the same conductivity or Seebeck coefficient.", "The values without an axis are for grains of all orientations side by side. In so low a symmetry the axes are the conductivity's principal ones, which are found anew at each doping and temperature.", "While one sign of carrier conducts, the coefficient depends on how the relaxation time changes with energy, and not on its length. The second set of values has scattering in proportion to the density of states, which in doped crystals missed measurements by more, nearly always falling short, and sometimes had the wrong sign.", "Doping only moves the Fermi level in the static crystal's bands, which is crude at 10²¹ per cm³. Phonon drag and polarons are left out, and whether the crystal can be so doped or so heated isn't calculated.", "The remaining notes are on the crystal's structure and ground state.", "The gap in r²SCAN+rVV10 is typically 20 to 30% too narrow, by our tests."], "caution": "Some of these results are doubtful; see the notes after them.", "values": {"net_doping_per_cm3": [1e+18, 1e+19, 1e+20, 1e+21], "seebeck_coefficient_microvolt_per_K": {"300 K": [-458, -269, -123, -47], "600 K": [-584, -388, -208, -91], "900 K": [-660, -464, -274, -128]}, "seebeck_coefficient_with_scattering_by_density_of_states_microvolt_per_K": {"300 K": [-376, -186, -46, 9], "600 K": [-487, -291, -117, -15], "900 K": [-556, -361, -175, -43]}, "seebeck_coefficient_by_axis_microvolt_per_K": {"best conducting": {"300 K": [-452, -260, -110, -46], "600 K": [-572, -376, -197, -89], "900 K": [-650, -454, -266, -125]}, "second": {"300 K": [-445, -255, -116, -45], "600 K": [-577, -383, -217, -90], "900 K": [-669, -475, -287, -128]}, "third": {"300 K": [-550, -366, -182, -52], "600 K": [-638, -438, -227, -97], "900 K": [-674, -477, -281, -135]}}, "conductivity_over_relaxation_time_1e18_per_ohm_m_s": {"300 K": [0.094, 0.92, 7.8, 47], "600 K": [0.072, 0.72, 6.6, 45], "900 K": [0.059, 0.58, 5.5, 43]}, "conductivity_over_relaxation_time_by_axis_1e18_per_ohm_m_s": {"best conducting": {"300 K": [0.18, 1.7, 14, 72], "600 K": [0.12, 1.2, 11, 69], "900 K": [0.096, 0.95, 8.9, 65]}, "second": {"300 K": [0.08, 0.77, 5.9, 42], "600 K": [0.056, 0.55, 5.0, 40], "900 K": [0.045, 0.45, 4.4, 37]}, "third": {"300 K": [0.025, 0.26, 3.9, 27], "600 K": [0.037, 0.37, 3.8, 27], "900 K": [0.035, 0.35, 3.3, 26]}}, "undoped_seebeck_coefficient_microvolt_per_K": {"600 K": -322, "900 K": -200}, "undoped_seebeck_coefficient_with_scattering_by_density_of_states_microvolt_per_K": {"600 K": -275, "900 K": -39}, "undoped_seebeck_coefficient_by_axis_microvolt_per_K": {"best conducting": {"600 K": -711, "900 K": -437}, "second": {"600 K": 309, "900 K": 251}, "third": {"600 K": -962, "900 K": -695}}, "undoped_conductivity_over_relaxation_time_1e18_per_ohm_m_s": {"600 K": 3e-05, "900 K": 0.0034}, "undoped_conductivity_over_relaxation_time_by_axis_1e18_per_ohm_m_s": {"best conducting": {"600 K": 4.2e-05, "900 K": 0.0046}, "second": {"600 K": 3.7e-05, "900 K": 0.0041}, "third": {"600 K": 1.2e-05, "900 K": 0.0016}}, "undoped_carriers_of_each_sign_per_cm3": {"600 K": 260000000000000.0, "900 K": 3.5e+16}, "fermi_level_above_the_conduction_band_bottom_eV": {"300 K": [-0.07, 0.0, 0.09, 0.28], "600 K": [-0.21, -0.09, 0.04, 0.26], "900 K": [-0.39, -0.21, -0.02, 0.23]}, "conductivity_mass_in_electron_masses": {"300 K": [0.3, 0.31, 0.36, 0.6], "600 K": [0.39, 0.39, 0.43, 0.62], "900 K": [0.48, 0.48, 0.51, 0.66]}, "seebeck_mass_in_electron_masses": {"300 K": [0.76, 0.79, 1.0, 1.6], "600 K": [1.0, 1.0, 1.1, 1.6], "900 K": [1.2, 1.2, 1.3, 1.6]}, "highest_power_factor_over_relaxation_time_1e10_W_per_m_K2_s": {"300 K": 12, "600 K": 37, "900 K": 70}, "doping_at_that_power_factor_per_cm3": {"300 K": 1e+20, "600 K": 1e+21, "900 K": 1e+21}, "seebeck_coefficient_at_that_power_factor_microvolt_per_K": {"300 K": -116, "600 K": -91, "900 K": -128}, "with_a_coefficient_of_at_least_100_microvolt_per_K": {"highest_power_factor_over_relaxation_time_1e10_W_per_m_K2_s": {"600 K": 35}, "doping_at_that_power_factor_per_cm3": {"600 K": 7e+20}, "seebeck_coefficient_at_that_power_factor_microvolt_per_K": {"600 K": -101}}, "gap_of_these_bands_eV": 1.28}, "structure": {"cell": {"a": 17.595, "b": 4.084, "c": 10.543, "beta": 105.3}, "sites": [["Ga", "4i", 0.0629, 0, 0.0824], ["Ga", "4i", 0.2604, 0, 0.6986], ["Ga", "4i", 0.3623, 0, 0.583], ["Te", "4i", 0.0409, 0, 0.3253], ["Te", "4i", 0.3395, 0, 0.3249], ["Te", "4i", 0.345, 0, 0.9482]], "relaxed_in": "r²SCAN+rVV10", "starting_structure": "a measured one from the Crystallography Open Database"}, "ground_state": {"method": "r²SCAN+rVV10", "program": "dft", "energy_above_hull_meV_per_atom": 0, "magnetic_order": "none"}, "notes_on_the_results": {"notes": ["The bands have a gap of 1.28 eV, against a gap of 1.33 eV without spin–orbit coupling.", "Within 0.3 eV of their bottom, the conduction bands have minima at a point near k = (0.96, 0, −0.31) (2 valleys), at the zone-boundary point k = (0.5, 0.5, −0.5) (one valley, 0.08 eV higher), at a point near k = (0.75, 0, 0.22) (2 valleys, 0.23 eV higher) and at a point near k = (0.29, 0.5, −0.5) (2 valleys, 0.27 eV higher). Here k is in the reciprocal axes of the conventional cell. Valleys with a barrier of under 15 meV between them count as one. Where two bands cross, the interpolation can make the crossing look like a valley.", "The sums count the calculated bands' states within 1.2 eV of the band edges, with BoltzTraP2's limit on the Fermi function's argument (fd._FD_XMAX) set to 60. For the second set, our script finds the mean squared velocity at each energy in bins of 0.005 meV, on up to eight randomly shifted k-meshes.", "BoltzTraP2 interpolated the bands from 901 k-points that symmetry leaves distinct, and misses further points near the edges by about 1 meV. The crystal's lattice planes lie up to 10.2 Å apart, so each k-point near a band edge was put on a line of 12 across the zone, at right angles to those planes. As a check, the sums were repeated with lines of half as many, and with a Fourier series that is smoother from one line to the next, each time with other random shifts. That changes the given tables of Seebeck coefficients and conductivities by 1% or less, with a coefficient's size taken as at least 86 μV/K and at most 500.", "The undoped values hang on the gap, and the coefficient above all on the assumption that electrons and holes have the same relaxation time. At 600 and 900 K they hold only for a perfect crystal, since a real one's defects can outnumber so few carriers. At 300 K so few carriers cross the gap that they aren't given.", "The highest power factor is sought among the dopings of 10¹⁷ to 10²¹ per cm³ that give the coefficient the carriers' own sign, and leave the Fermi level within 0.5 eV of the gap. At 600 and 900 K it is still rising at one of those limits. At 600 K its coefficient is under 100 μV/K in size, so the carriers' own conduction of heat would leave a poor thermoelectric."]}, "run_times": {"this_property": ["r²SCAN single point, 2 runs (12 atoms): 7 s (36 k-points) and 12 s (120 k-points) on 4 vCPUs (AMD EPYC).", "r²SCAN single point with band energies (12 atoms, 36 k-points, bands at 63 k-points): 13 s on 16 vCPUs (AMD EPYC).", "r²SCAN single point with band energies, 3 runs (12 atoms, 36 k-points): from 7 s (bands at 11 k-points) to 13 s (bands at 18 k-points) on 4 vCPUs (AMD EPYC), summing to 29 s.", "r²SCAN+SOC single point with band energies, 7 runs (12 atoms, 36 k-points): from 15 s (bands at 5 k-points) to 3.4 min (bands at 181 k-points) on 16 vCPUs, summing to 12 min.", "BoltzTraP2, band interpolation and Boltzmann transport, 3 runs (12 atoms, 11 bands): from 24 s to 48 s (both of those: 901 irreducible k-points) on 4 vCPUs (AMD EPYC), summing to 1.9 min.", "BoltzTraP2, band interpolation and search for valleys (12 atoms, 11 bands, 365 irreducible k-points): 11 s on 4 vCPUs (AMD EPYC).", "Together these used 3.4 vCPU-hours."]}}